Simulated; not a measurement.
{"formula": "GaN", "space_group": "F-43m", "property": "point defect", "of": {"defect": "Sn on Ga's site"}, "method": {"name": "HSE06 supercell at one k-point, with the atoms held where r²SCAN left them after a search in PBEsol, and corrected for its size", "program": "VASP 6.6.1, with our DFT code for the band gap and the permittivities, and pydefect 0.10.1 for the correction", "known_error": "Twenty donors' levels were 0.13 eV from measured ones on average, but the eight deeper than 0.1 eV were 0.3 off and the worst 1.2."}, "notes": ["Charges from +1 to −1 were calculated, in a supercell of 54 atoms whose images lie 9.5 Å apart. There, at one mean-value k-point, away from Γ, VASP relaxed seven defect structures with PBEsol, and then, with r²SCAN, the best at each charge that the defect held. A relaxation stops, often at its first step in the second functional, once it is predicted to gain under 4 meV more in the first or 8 meV in the second, and that gain is counted. One that runs out of steps may have up to 50 meV left. The size correction (after Kumagai and Oba) uses a static permittivity of 9.9.", "A DX centre isn't ruled out, since the search has missed that deep state of charge −1 in other such donors. Only the nearest neighbours are listed, so longer bonds may be left out.", "The remaining notes are on the crystal's structure and ground state.", "The gap in r²SCAN is typically 20 to 30% too narrow, by our tests."], "caution": "Some of these results are doubtful; see the notes after them.", "structure": {"cell": {"a": 4.498}, "sites": [["Ga", "4a", 0, 0, 0], ["N", "4c", 0.25, 0.25, 0.25]], "relaxed_in": "r²SCAN", "starting_structure": "a calculated one from the Open Quantum Materials Database"}, "values": {"host_band_gap_eV": 3.0, "stable_charges": [1, 0], "transition_levels": [{"charges": "+1/0", "above_valence_band_eV": 2.98, "below_conduction_band_eV": 0.03, "kind": "shallow donor"}]}, "ground_state": {"method": "r²SCAN", "program": "our DFT code", "energy_above_hull_meV_per_atom": 7, "magnetic_order": "none"}, "repeats": [{"of": "the study of a defect in HSE06", "report": ["Our DFT code repeated one HSE06 run for each charge that counts, on the structure that was picked from VASP's runs, with its own PAW files. Counting from the valence-band top, it has (+1/0) shallow, about 0.025 eV from the conduction-band bottom by a hydrogen-like model (shallow, about 0.025 eV from the conduction-band bottom by a hydrogen-like model). VASP's values are in brackets. Any hydrogen-like estimate comes from our DFT code's own mass. The gap, the step from the supercell's k-point to the true valence-band top and the permittivity weren't repeated. Our DFT code's orbitals weren't examined, so VASP's runs decide which states count. A shallow level is a hydrogen-like estimate, and the search for a deeper state wasn't repeated.", "VASP finds no acceptor level, and the states that our DFT code repeated give none."], "run_times": {"this_calculation": ["Our DFT code, HSE06 single point, 3 runs (54 atoms, 1 k-point): from 26 s (charged cell) to 47 s (spin-polarised) on 16 vCPUs (AMD EPYC), summing to 1.7 min.", "pydefect, finite-size charge corrections: 2 s on 4 vCPUs (Intel Xeon).", "Our DFT code, r²SCAN single point with band energies (2 atoms, 9×9×9 k-mesh, bands at 26 k-points): 4 s on 4 vCPUs (AMD EPYC).", "Together these used 28 vCPU-minutes."]}}], "notes_on_the_results": {"notes": ["VASP then ran HSE06 on two of the defect's structures and on the perfect cell, with the atoms held. Those are the states that were stable in r²SCAN or might become so, and the hybrid hasn't tested any other charge. The valence-band top is the perfect cell's highest level, moved by r²SCAN's step from its k-point to the true top, and the gap of 3.0 eV is HSE06's by our DFT code.", "As the Fermi level rises through the gap, the defect's charge goes from +1 to 0. (+1/0) is shallow: no deeper state of its electron was found, and a hydrogen-like model with a calculated band mass of 0.18 free-electron masses binds it by roughly 0.025 eV. No negative state was found to be stable in the gap.", "Counting from the valence-band top, the study from r²SCAN's energies, in the same gap, has (+1/0) shallow, about 0.025 eV from the conduction-band bottom by a hydrogen-like model.", "At a charge of +1, it has 4 N at 2.03 Å, where Ga had 4 N at 1.95 Å.", "A shallow level's depth isn't the hybrid's own, since the model takes its mass and permittivity from the study in r²SCAN. HSE06 often makes so wide a gap too narrow, by a few tenths of an eV or, in the widest, by over 2 eV, so levels may lie further from one edge or both than is given, and one just inside the true gap may be missed.", "The remaining notes are on the crystal's structure and ground state.", "The crystal lies 7 meV per atom above another structure of this formula, one from the Materials Project in space group P6_3mc."]}, "run_times": {"this_property": ["Our DFT code, r²SCAN single point (2 atoms, 7×7×7 k-mesh): 3 s on 4 vCPUs (Intel Xeon 6975P-C).", "Our DFT code, HSE06 single point (2 atoms, 7×7×7 k-mesh): 2 s on 16 vCPUs (AMD EPYC).", "Our DFT code, r²SCAN single point with band energies (2 atoms, 9×9×9 k-mesh, bands at 4 k-points): 5 s on 4 vCPUs (AMD EPYC).", "Our DFT code, r²SCAN DFPT Γ-point phonons, permittivity and Born charges with their ground state (2 atoms, 9×9×9 k-mesh, 9×9×9 k-mesh for the density and further k-points of its own for the field's response): 14 s on 4 vCPUs (Intel Xeon Platinum 8124M).", "pydefect, finite-size charge corrections, 9 runs: 1 to 3 s each on 4 vCPUs (AMD EPYC), summing to 17 s.", "Its runs, timed or not, include those on the perfect crystal, and the semilocal search for the defect's structures."]}}